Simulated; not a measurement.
{"formula": "ZnTiO3", "space_group": "R3c", "property": "piezoelectric response", "method": {"name": "r²SCAN, from the Berry phases and stresses of strained cells, the Born charges and the vibrations at Γ, at 0 K", "program": "dft", "known_error": "In our tests of r²SCAN on three crystals like wurtzite, d₃₃ was 2 to 20% from the measured one, and a soft crystal's coefficients, or those whose electrons' and atoms' parts largely cancel, can be much further off."}, "notes": ["The coefficients are the independent ones of one domain, in Voigt's notation, with x along a and y in the plane of a and b. e is for a held strain, and d for a free crystal.", "The remaining notes are on the crystal's structure and ground state.", "A real form can lie above another if it is made at high pressure or temperature. DFT can also misrank two forms, as r²SCAN puts rutile above anatase, and hcp Co above bcc.", "In a wide-gap oxide of Ti, V, Nb, Ta, Mo or W, the gap in r²SCAN is typically 0 to 15% below the measured edge of absorption, by our tests."], "structure": {"cell": {"a": 5.084, "c": 13.745}, "sites": [["Zn", "6a", 0, 0, 0], ["Ti", "6a", 0, 0, 0.2206], ["O", "18b", 0.0431, 0.3434, 0.2833]], "relaxed_in": "r²SCAN", "starting_structure": "a calculated one from the Materials Project"}, "values": {"largest_longitudinal_e_C_per_m2": 3.13, "largest_longitudinal_d_pC_per_N": 20.0, "largest_shear_d_pC_per_N": 38.4, "size_of_hydrostatic_d_pC_per_N": 8.8, "largest_longitudinal_g_mV_m_per_N": 53.3, "largest_thickness_coupling_k2_percent": 11.0, "largest_shear_thickness_coupling_k2_percent": 18.6, "largest_clamped_film_e31f_C_per_m2": 3.0, "largest_harvesting_figure_GPa": 24.0, "e_C_per_m2": {"e15": 1.85, "e22": 1.6, "e31": 0.78, "e33": 2.7}, "d_pC_per_N": {"d15": 30.7, "d22": 11.6, "d31": -1.1, "d33": 11.0}, "elastic_constants_GPa": {"C11": 342, "C12": 172, "C13": 123, "C33": 271, "C44": 69.3, "C14": 11.9}}, "ground_state": {"method": "r²SCAN", "program": "dft", "energy_above_hull_meV_per_atom": 35, "magnetic_order": "none"}, "notes_on_the_results": {"notes": ["The longitudinal e is largest in size along (x, y, z) = (0.00, 0.77, 0.63), at +3.13 C/m². Of that, −0.17 comes from the electrons with the atoms held, and +3.30 from the atoms' shifts.", "A plate's most nearly longitudinal thickness vibration has a coupling k² of up to 11.0%, with the plate's normal along (x, y, z) = (0.00, 0.64, 0.77). Along it, the static permittivity with the cell held is 31.8, and the stiffness against stretching is 269 GPa. A shear thickness vibration's k² is up to 18.6%, with the normal along (x, y, z) = (0.65, 0.70, 0.29).", "In a film that its substrate holds in the plane, the transverse coefficient e₃₁,f, which is the charge on its faces for a stretch in the plane, is up to 3.00 C/m² in size, with the film's normal along (x, y, z) = (0.00, 0.98, 0.19). The harvesting figure e₃₁,f²/ε is up to 24.0 GPa, with the normal along (x, y, z) = (0.00, 0.97, 0.25), where the film's relative permittivity is 42.0.", "In size, the largest longitudinal d is 20.0 pC/N, along (x, y, z) = (0.00, 0.86, 0.51). The largest voltage coefficient g of a plate with electrodes on its faces, which is d over the free crystal's permittivity, both along its normal, is 53.3 mV m/N, along (x, y, z) = (0.00, 0.77, 0.63). The largest shear coefficient of any cut is 38.4 pC/N in size, with the field along a, and the shear in a plane that contains the field. The hydrostatic coefficient, which is the polarisation that an equal pressure on all sides gives, is 8.8 pC/N in size. For a field along the polar axis, in whichever sense gives the larger result, the least of the three principal strain coefficients is −1.1 pC/N.", "The remaining notes are on the crystal's structure and ground state.", "Another structure of this formula, one from the Materials Project in space group R-3, lies 26 meV per atom below the crystal."]}, "run_times": {"this_property": ["r²SCAN DFPT Γ-point phonons, permittivity and Born charges with their ground state (10 atoms, 108 k-points, 144-point k-mesh for the field's response in a reduced basis): 2.2 min on 16 vCPUs (Intel Xeon).", "r²SCAN single point with Berry-phase polarisation, 5 runs (10 atoms, 5×5×5 k-mesh): 15 to 28 s each on 4 vCPUs (Intel Xeon), summing to 2.0 min.", "Together these used 43 vCPU-minutes."]}}